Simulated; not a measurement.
{"formula": "Sr2CeMnO6", "space_group": "P2_1/c", "property": "magnetic ordering temperature, exchange couplings and magnons", "method": {"name": "r²SCAN+U (U = 1 eV on Ce and 1.7 eV on Mn) fit to collinear orders' energies, with a classical Monte Carlo", "program": "The DFT code and UppASD 6.0.2", "known_error": "On oxides and fluorides with a U it was mostly too low, and came within a quarter of the measured ordering temperature for 7 of 9 in our first test but only 1 of 11 in a second, where it gave 0.1 to 2 times the measured one, and it was far too high for a ferromagnetic iodide."}, "notes": ["The couplings are from the energies of collinear orders, with the relaxed crystal held. 17 runs were made, in cells of up to 40 atoms. The k-meshes have 16 to 36 points.", "The model leaves out anisotropy, which can hold a collinear order against a small gain.", "The Curie–Weiss temperature is much rougher than an ordering temperature, and can have the wrong sign where couplings compete.", "A coupling's neighbours are the number of such pairs that an atom of its first site has, on average.", "With the same couplings, quantum spins S would have mean-field and Curie–Weiss temperatures (S + 1)/S times as large as these classical ones.", "With a U the couplings and magnons may still be too strong. Classical spins order too low, which can hide that in the temperature.", "The remaining notes are on the crystal's structure and ground state.", "In our tests on oxides, the gap in r²SCAN with a U missed measured ones by 0.5 eV on average, and was about as often too wide as too narrow.", "r²SCAN+U can choose the wrong magnetic order, or give one to a crystal that really has none."], "caution": "Some of these results are doubtful; see the notes after them.", "values": {"neel_temperature_K": null, "mean_field_temperature_K": null, "curie_weiss_temperature_K": -39, "model_keeps_the_order": false, "magnon_bandwidth_meV": null, "mean_spins_with_what_they_induce_μB": {"Mn": 3.0}, "chief_couplings": [{"pair": "Mn–Mn", "distance_Å": 5.74, "neighbours": 2, "spins": "parallel", "J_meV": -0.88}, {"pair": "Mn–Mn", "distance_Å": 5.74, "neighbours": 4, "spins": "opposed", "J_meV": -0.77}, {"pair": "Mn–Mn", "distance_Å": 5.76, "neighbours": 4, "spins": "opposed", "J_meV": -0.65}, {"pair": "Mn–Mn", "distance_Å": 5.76, "neighbours": 2, "spins": "parallel", "J_meV": -0.54}, {"pair": "Mn–Mn", "distance_Å": 8.12, "neighbours": 2, "spins": "parallel", "J_meV": -0.28}, {"pair": "Mn–Mn", "distance_Å": 8.14, "neighbours": 2, "spins": "parallel", "J_meV": -0.55}]}, "structure": {"cell": {"a": 5.761, "b": 5.744, "c": 9.921, "beta": 125.07}, "sites": [["Sr", "4e", 0.258, 0.0241, 0.7519], ["Ce", "2a", 0, 0, 0], ["Mn", "2d", 0.5, 0, 0.5], ["O", "4e", 0.2046, 0.0108, 0.2687], ["O", "4e", 0.2766, 0.7059, 0.0341], ["O", "4e", 0.3311, 0.2393, 0.034]], "relaxed_in": "r²SCAN+U (U = 1 eV on Ce and 1.7 eV on Mn)", "starting_structure": "a calculated one from the Alexandria database"}, "ground_state": {"method": "r²SCAN+U", "program": "dft", "energy_above_hull_meV_per_atom": 47, "magnetic_order": "antiferromagnetic"}, "notes_on_the_results": {"notes": ["These values belong to the calculated collinear order, which may well not be the real one, and another order would have others. With no atom moved, an order that alternates from cell to cell lies 0.5 meV per Mn lower than the order that the search found.", "They are fitted to E = −Σ J e·e over pairs of unit vectors, so a positive J favours parallel spins. There are 6 couplings, out to 8.1 Å, which take in those of longer bonds. The fit has no separate term for one bond within that reach, at 8.14 Å, so its coupling is either missing or taken in by others. The fit misses the energies by 0.02 meV per spin, where those energies span 6.3 meV per spin. One of the orders lies 0.58 meV per spin below the calculated order.", "All of one atom's couplings add up to: Mn +1.18 meV. In such a sum each counts as positive where it favours this order. In the model, parallel spins lie 5.7 meV per spin above this order, with the structure held.", "Cooled in UppASD, the model ends in a spiral or canted state, 0.75 meV per spin below this order. That gain is 55.9% of the cooled state's energy. In that state the Mn–Mn pairs at 5.74 Å that are parallel in this order have a mean cosine of −0.70, and the Mn–Mn pairs at 5.76 Å that are opposed in this order have a mean cosine of +0.08.", "In a classical Monte Carlo (UppASD) the cooled state orders at 3.2 K, against 10 K in mean field. Since that state isn't the collinear order that was calculated, neither of its temperatures is given as a value."]}, "run_times": {"this_property": ["r²SCAN+U single point, 16 runs (spin-polarised): from 18 s (20 atoms, 36 k-points) to 90 s (40 atoms, 16 k-points) on 16 vCPUs, summing to 15 min.", "r²SCAN+U single point (20 atoms, 36 k-points, spin-polarised): 94 s on 4 vCPUs (Intel Xeon).", "UppASD, classical Heisenberg Monte Carlo temperature scan with the model's ground state (2 spins and 16 couplings per cell, supercells of some thousands of spins): 20 s on 16 vCPUs (Intel Xeon).", "Together these used 4.3 vCPU-hours."]}}